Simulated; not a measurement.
{"formula": "La6SeCl8", "space_group": "R-3", "property": "Bader charges", "method": {"name": "r²SCAN+rVV10, with Bader's analysis of the density", "program": "our DFT code", "known_error": "In our tests on over 100 crystals, our DFT code's and VASP's mean charges of an element differed by 0.01 e in the median, and by about 0.3 e at most, in perchlorates, where our DFT code's match a calculation with all the electrons."}, "notes": ["Sites are numbered by element in the order of the structure's list, and are given only where an element's atoms differ by 0.05 e or more.", "A Bader charge is not an oxidation state: in a salt it's usually smaller, and in an alloy it also counts how the atoms share the space.", "Our own script averages the atoms' charges, and gives any maximum of the density on a bond between two like atoms of a non-metal or metalloid to those atoms.", "Electrons between the atoms, as in an electride, count as an atom's unless the density has a maximum there."], "structure": {"cell": {"a": 7.196, "c": 27.819}, "sites": [["La", "18f", 0.0009, 0.3426, 0.9417], ["Se", "3a", 0, 0, 0], ["Cl", "6c", 0, 0, 0.3336], ["Cl", "18f", 0.0013, 0.3259, 0.1183]], "relaxed_in": "r²SCAN+rVV10", "starting_structure": "a calculated one from the Alexandria database"}, "values": {"mean_charges_e": {"La": 1.49, "Se": -1.65, "Cl": -0.91}, "charges_of_unlike_sites_e": {"Cl1": -1.25, "Cl2": -0.8}, "mean_basin_volumes_Å3": {"La": 24.0, "Se": 30.7, "Cl": 29.8}}, "ground_state": {"method": "r²SCAN+rVV10", "program": "our DFT code", "energy_above_hull_meV_per_atom": 62, "magnetic_order": "none"}, "run_times": {"this_property": ["Our DFT code, r²SCAN+rVV10 single point with Bader charges (15 atoms, 245 k-points): 26 s on 16 vCPUs (Intel Xeon)."]}}